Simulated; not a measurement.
{"formula": "C12H14I6N2", "space_group": "P-1", "property": "band gap under pressure", "method": {"name": "r²SCAN+rVV10, from cells of slightly less and more volume with the shape and atoms relaxed, at 0 K", "program": "dft", "known_error": "In our tests of r²SCAN on nine mostly stiff crystals without moments, the gap's dE/d ln V was on average 1.0 eV from the measured one and its dE/dP 7 meV per GPa, though a soft crystal's error per GPa can be many times that."}, "notes": ["Its molecules, chains or layers are only weakly bound to one another, so the modulus, and any slope per GPa, is rough.", "The slopes leave out spin–orbit coupling, which can change them.", "The remaining notes are on the crystal's structure and ground state.", "With spin–orbit coupling a gap in r²SCAN+rVV10 is usually too narrow, so it needn't be nearer the real one than the gap without."], "caution": "Some of these results are doubtful; see the notes after them.", "structure": {"cell": {"a": 7.592, "b": 7.626, "c": 9.363, "alpha": 94.34, "beta": 85.97, "gamma": 107.68}, "sites": [["C", "2i", 0.0199, 0.0408, 0.4297], ["C", "2i", 0.0774, 0.9117, 0.7995], ["C", "2i", 0.1162, 0.9956, 0.6713], ["C", "2i", 0.13, 0.2995, 0.0352], ["C", "2i", 0.1949, 0.1581, 0.3919], ["C", "2i", 0.2281, 0.2356, 0.2609], ["H", "2i", 0.0145, 0.2421, 0.9661], ["H", "2i", 0.1806, 0.9306, 0.878], ["H", "2i", 0.1455, 0.4449, 0.0626], ["H", "2i", 0.2553, 0.0852, 0.6518], ["H", "2i", 0.3092, 0.1924, 0.4619], ["H", "2i", 0.2582, 0.2858, -0.0177], ["H", "2i", 0.3623, 0.326, 0.2274], ["N", "2i", 0.0929, 0.2014, 0.1681], ["I", "2i", 0.2408, 0.5338, 0.709], ["I", "2i", 0.3139, 0.6948, 0.4276], ["I", "2i", 0.3958, 0.838, 0.1395]], "relaxed_in": "r²SCAN+rVV10", "starting_structure": "a measured one from the Crystallography Open Database"}, "values": {"gap_slope_with_pressure_meV_per_GPa": -70.8, "gap_slope_with_log_volume_eV": 0.77, "least_direct_gap_slope_with_log_volume_eV": 0.52, "hydrostatic_bulk_modulus_GPa": 10.9}, "ground_state": {"method": "r²SCAN+rVV10", "program": "dft", "energy_above_hull_meV_per_atom": 155, "band_gap_eV": 1.3, "band_gap_with_spin_orbit_eV": 1.09, "magnetic_order": "none"}, "notes_on_the_results": {"notes": ["With 2% less and more volume (steps of 0.02 in ln V), and the shape and atoms relaxed, the pressure changes by +0.23 and −0.20 GPa, which is a bulk modulus of 10.9 GPa. Each 1% of volume changes a by 0.03%, b by 0.15% and c by 0.62%, and the angles too.", "The r²SCAN+rVV10 gap changes by −16 meV when squeezed and by +15 meV when stretched, so dE/d ln V is 0.77 eV and dE/dP is −70.8 meV per GPa.", "The least direct gap changes by −12 meV when squeezed and by +9 meV when stretched, so its dE/d ln V is 0.52 eV and its dE/dP is −47.3 meV per GPa.", "Its elastic constants didn't settle whether the structure is mechanically stable, and these results are for it with its symmetry kept.", "A slope of under 1 eV in the volume is within the method's error, so even its sign is unsure.", "The remaining notes are on the crystal's structure and ground state.", "The crystal's relaxation moved far from the starting structure.", "Its volume ends 5% smaller than in the measured structure from which it began. The calculation leaves out thermal and zero-point expansion.", "In our tests on crystals of molecules, so narrow a gap in r²SCAN+rVV10 was typically 25 to 40% narrower than HSE06's, which may itself be too narrow."]}, "run_times": {"this_property": ["r²SCAN+rVV10 relaxation in a fixed cell, 11 runs (34 atoms, 80 k-points): from 33 s (1 step) to 2.3 min (8 steps) on 16 vCPUs (Intel Xeon), summing to 17 min.", "r²SCAN+rVV10 single point with band energies, 3 runs (34 atoms, 3×3×3 k-mesh, bands at 52 k-points): 11 to 19 s each on 16 vCPUs, summing to 48 s.", "Together these used 4.7 vCPU-hours."]}}